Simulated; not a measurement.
{"property": "core-level binding energies and their shifts (XPS)", "surface": "Si₀.₅Ge₀.₅(100), with OH on each dimer's Si and H on its Ge, on alternate sides of the row", "species": "What this step leaves on the surface.", "step": "First ligand exchange, on Si₀.₅Ge₀.₅(100), with OH on each dimer's Si and H on its Ge, on alternate sides of the row: Ti(NMe₂)₄ binds at O–H and loses NMe₂ as HNMe₂", "equation": "O–H* + Ti(NMe₂)₄ → O–Ti(NMe₂)₃* + HNMe₂", "notation": "A star marks what is bound to the surface. NMe₂ is dimethylamido.", "molecules": ["Ti(NMe₂)₄, tetrakis(dimethylamido)titanium (TDMAT)", "HNMe₂, dimethylamine"], "structure_from": "r²SCAN+rVV10 in our DFT code relaxed it, after a search with a learned potential. In that functional the step's energy is -1.46 eV, where a negative one is downhill. That doesn't show that the step occurs, and the product may have lower forms.", "series": ["Core levels after a step on several surfaces: Ti(NMe₂)₄ binds at X–H and loses NMe₂ as HNMe₂, changing the surface", "Core levels after a step on Si₀.₅Ge₀.₅(100), with OH on each dimer's Si and H on its Ge, on alternate sides of the row: M(NMe₂)₄ binds at O–H and loses NMe₂ as HNMe₂, changing the central atom M", "Core levels after a step on Si₀.₅Ge₀.₅(100), with OH on each dimer's Si and H on its Ge, on alternate sides of the row: TiL₄ binds at O–H and loses L as HL, changing the ligand L"], "slab": "The slab was cut from the bulk crystal, with 7 atomic layers and an H-capped back. The lowest 2 layers and their H are held. The best arrangements from annealing with the learned potential PET-MAD-S were at most 0.01 eV lower in DFT. Here its cell has 28 Si, 28 Ge, 4 O, 41 H, Ti, 6 C and 3 N in all, on 1.22 nm², which makes 0.82 of the added species per nm². The alloy is one random arrangement, with each layer half Ge and every dimer Si–Ge, whereas Ge gathers at a real face.", "definition": "A binding energy is the energy that takes one electron out of that atom's core shell, with the other electrons relaxed and the nuclei held, as in the main line of an X-ray photoelectron spectrum (XPS). It counts from the clean face's vacuum level, with the substrate's own lines held where they are on the clean face, as spectra are aligned in practice. A measured spectrum counts from the sample's Fermi level, and so lies several eV lower, so it's the distances between the lines here, the substrate's included, that compare with one. A shift is this line less the other, so that a positive one is a higher binding energy. Its initial-state part is the change in the depth of the shell's Kohn–Sham level without a hole, and its final-state part is the rest, which is negative where the hole is better screened. Satellites, multiplets and vibrations are left out.", "method": "Plane-wave PAW DFT in VASP 6.6.1, in r²SCAN, HSE06 and PBEsol, all on that one structure, with a cutoff of 450 eV, real-space projectors, Gaussian smearing of 0.05 eV, a shifted 2×2 mesh, and the Coulomb kernel cut off across the vacuum. The PAW files are Si_GW, Ge_d, O, H, Ti_sv, C and N_GW. Each energy is the difference of two self-consistent total energies, with and without the hole (ΔSCF). The hole is spherical and has no spin, and the rest of the core is frozen. The runs have no spin. The electron leaves the slab. Our own classical correction turns the thin slab, with a hole in every cell, into a thick solid with one hole. It treats the hole as a charge in a layered dielectric (after Komsa and Pasquarello, Phys. Rev. Lett. 110, 095505, 2013), whose permittivity is the slab's own answer to a field in r²SCAN. With a hole the bands' fillings are held, with few or no empty bands, so VASP's warnings of too few bands and of their order are expected. The energy is minimised until a step gains under 3 meV, or for at most 16 steps (twice, if those still gain over 30), in PBEsol from the ground state's orbitals, and then in each other functional from the last one's. That aims at the state which grows out of the ground state, though where the hole pulls an empty level down, electrons can drift into it. Ge's 3d shell is in the valence, so a hole in its 3p shell stands in for one in 3d. HSE06 took one point of that mesh, plus r²SCAN's change from there to the whole mesh. Charges are Bader's, from critic2, and count the hole's own. They're only a rough guide to a shift, since a hole makes its atom's basin swell, and the border between two atoms of one element moves easily. So a species' gain of Bader electrons overstates what the hole draws from the slab, most of all where its atom is bonded to the surface. A bond here is a distance within about 0.4 Å of the sum of two covalent radii.", "scale": "The calculation gives only differences, so each functional is made to match one measured line of each element, which no shift depends on: Ti 2p3/2 at 453.8 eV from the Fermi level in titanium (as given by the X-Ray Data Booklet), with HSE06 made to match r²SCAN on TiCl4 gas instead; N 1s at 405.52 eV in NH3 gas (as given by Jana and Herbert, 2023); C 1s at 290.84 eV in CH4 gas (as given by Wang and Chong, 2025); O 1s at 539.9 eV in H2O gas (as given by Ozaki et al., 2016); Ge 3d5/2 at 36.85 eV in GeH4 gas (our estimate from the unresolved doublet's 36.9 eV in Perry and Jolly, 1973, on a later calibration); Si 2p3/2 at 107.1 eV in SiH4 gas (our estimate from the 107.3 eV that Ozaki et al., 2016 give for Si 2p, which we take for the doublet's centre). ", "known_errors": "Our lab check was on bare and ended faces of Si, Ge, diamond and SiC, small organic molecules on Si and Ge, and bare III–V faces. r²SCAN missed 31 measured shifts between two lines of one element in one sample by 0.12 eV on average, or 25% of their mean size (HSE06 by 0.12 eV and PBEsol by 0.14 eV), and by 0.6 at most, and had the right sign in 24 of the 25 of 0.2 eV or more. It missed 6 distances between lines of unlike elements by 0.17 eV on average, or 0.06% (HSE06 by 0.16 eV and PBEsol by 0.24 eV), and by 0.3 at most. In a change of those from one species or surface to another it missed by 0.23 eV, or 25% of the changes' mean size. That met our own marks. It had no case like this one, with such a species on this sort of substrate, so these values' errors may be larger. A transition metal's own line in a compound is less sure: r²SCAN missed 6 measured shifts of Ti, Cr, Fe and Co between gases by 0.45 eV on average, or 18% (HSE06 by 0.30 eV). The scale of Ti is set in a metallic crystal, and carries over to other materials less well. On such scales r²SCAN's binding energies of gases were off from measurements by -0.1 to +0.1 eV for Sn, -1.2 to -0.3 eV for Ti, -1.1 to -0.3 eV for Cr, +0.3 to +0.4 eV for Fe and +0.2 to +0.9 eV for Co (at most 0.3%), and no other element was tested. A distance between such a line and another element's has that error too, and shifts between like compounds should be surer. On the molecules by which we chose the PAW files, r²SCAN's shifts differed on average from those of all-electron PySCF, whose whole core relaxes, by 0.09 eV for Ti (3%; 3 molecules; 0.10 eV in the final-state part alone), 0.04 eV for N (1%; 8 molecules; 0.02 eV in the final-state part alone), 0.05 eV for C (1%; 10 molecules; 0.03 eV in the final-state part alone), 0.03 eV for O (2%; 8 molecules; 0.05 eV in the final-state part alone), 0.04 eV for Ge (1%; 5 molecules; 0.10 eV in the final-state part alone) and 0.18 eV for Si (7%; 6 molecules; 0.11 eV in the final-state part alone). In tests on a few insulators and semiconductors, a line moved by 0.03 eV on average and 0.16 at most with the holes twice as far apart, at the same coverage (21 holes, in PBEsol); by 0.03 eV on average and 0.10 at most with a thicker slab (9 holes, in PBEsol); by 0.01 eV on average and 0.08 at most with a finer k-mesh (15 holes, in PBEsol); by 0.03 eV on average and 0.13 at most with a cutoff of 600 eV and exact projectors (9 holes, in r²SCAN). Between our thin slabs of one compound, the distance of the substrate's own lines from each other varies by up to about 0.4 eV (0.7 in SrTiO₃). No shift of a surface species from a free molecule was checked against measurements, and such a one also has the error of the face's vacuum level. The lines are for this coverage, and include the field of the species in the other cells. In three PBEsol tests outside metals, a quarter of the coverage moved a line by 0.14 to 0.37 eV, or 14 to 27% of the species' change to the vacuum level. A line also depends on its structure: bonds 0.02 Å shorter moved one molecule's Hf 4f by 0.22 eV.", "substrate": {"about": "Its own lines are of a hole on one atom near the clean slab's middle, which is only 6 Å under its outermost atoms, moved by their initial-state shifts to the mean of that element's atoms there.", "binding_energy_eV": {"Si 2p3/2": {"r²SCAN": 103.64, "HSE06": 103.74, "PBEsol": 103.76}, "Ge 3d5/2": {"r²SCAN": 33.32, "HSE06": 33.42, "PBEsol": 33.37}}, "standard_deviation_of_those_atoms'_levels_in_r²SCAN_eV": {"Si": 0.15, "Ge": 0.1}, "electronic_permittivity_in_the_slab's_middle_in_r²SCAN": 12.3, "change_of_the_vacuum_level_from_the_clean_face's_in_r²SCAN_eV": -0.29}, "lines": [{"line": "Ti 2p3/2", "atom": "Ti1", "which_is": "Ti in C6H18N3Ti, bonded to 3 N, and to O of the surface", "atoms_like_it_with_itself": 1, "bond_lengths_ang": {"N": [1.89, 1.89, 1.89], "surface O": [1.87]}, "height_over_the_clean_face's_outermost_heavy_atom_ang": 1.8, "doubt": "Its energy was slow to settle, probably as electrons drifted into a level that the hole pulls down. So every functional's value may include some or all of that transfer, and a measured line may be split, or lie higher. ", "binding_energy_eV": {"r²SCAN": 460.12, "HSE06": 460.14, "PBEsol": 459.82}, "shifts": [{"from": "free Ti(NMe2)4's Ti bonded to 4 N", "eV": {"r²SCAN": -0.45, "HSE06": -0.43, "PBEsol": -0.48}, "initial-state_part_in_r²SCAN_eV": 0.65, "final-state_part_in_r²SCAN_eV": -1.1}], "in_r²SCAN": {"bader_charge_without_and_with_the_hole_e": [2.07, 1.8], "species'_gain_of_bader_electrons_with_the_hole": 0.31, "correction_for_the_hole's_images_already_included_eV": 3.15}}, {"line": "N 1s", "atom": "N2", "which_is": "N in C6H18N3Ti, bonded to 2 C and Ti", "atoms_like_it_with_itself": 3, "bond_lengths_ang": {"C": [1.44, 1.45], "Ti": [1.89]}, "height_over_the_clean_face's_outermost_heavy_atom_ang": 2.8, "binding_energy_eV": {"r²SCAN": 402.35, "HSE06": 402.42, "PBEsol": 402.5}, "shifts": [{"from": "free Ti(NMe2)4's N bonded to 2 C and Ti", "eV": {"r²SCAN": -0.48, "HSE06": -0.48, "PBEsol": -0.5}, "initial-state_part_in_r²SCAN_eV": 0.53, "final-state_part_in_r²SCAN_eV": -1.01}], "in_r²SCAN": {"bader_charge_without_and_with_the_hole_e": [-1.24, -1.19], "species'_gain_of_bader_electrons_with_the_hole": 0.16, "correction_for_the_hole's_images_already_included_eV": 3.27}}, {"line": "C 1s", "atom": "C3", "which_is": "C in C6H18N3Ti, bonded to 3 H and N", "atoms_like_it_with_itself": 6, "bond_lengths_ang": {"H": [1.09, 1.1, 1.1], "N": [1.44]}, "height_over_the_clean_face's_outermost_heavy_atom_ang": 2.6, "binding_energy_eV": {"r²SCAN": 290.11, "HSE06": 290.13, "PBEsol": 290.06}, "shifts": [{"from": "free Ti(NMe2)4's C bonded to 3 H and N (the mean of 8 such atoms, at 290.83 eV in r²SCAN, which lie from 290.77 to 290.88)", "eV": {"r²SCAN": -0.72, "HSE06": -0.72, "PBEsol": -0.74}, "initial-state_part_in_r²SCAN_eV": 0.34, "final-state_part_in_r²SCAN_eV": -1.06}], "in_r²SCAN": {"bader_charge_without_and_with_the_hole_e": [0.44, -0.73], "species'_gain_of_bader_electrons_with_the_hole": 0.11, "range_of_the_like_atoms'_initial-state_shifts_from_this_one_eV": [-0.03, 0.08], "correction_for_the_hole's_images_already_included_eV": 3.25}}, {"line": "O 1s", "atom": "O4", "which_is": "surface O bonded to Si, and to Ti of the species", "atoms_like_it_with_itself": 1, "bond_lengths_ang": {"Si": [1.61], "species Ti": [1.87]}, "height_over_the_clean_face's_outermost_heavy_atom_ang": 0.0, "binding_energy_eV": {"r²SCAN": 534.74, "HSE06": 534.71, "PBEsol": 534.79}, "in_r²SCAN": {"bader_charge_without_and_with_the_hole_e": [-1.48, -0.88], "correction_for_the_hole's_images_already_included_eV": 2.88}}], "agreement_of_the_functionals": {"shifts_whose_sign_they_agree_on": 3, "shifts_whose_sign_they_disagree_on": 0, "their_mean_span": "0.03 eV, or 6% of the shifts' mean size"}, "clean_face's_top_atoms'_binding_energies_in_r²SCAN_eV": ["O bonded to H and Si, 0.0 Å deep: 536.54"], "structure": {"about": "In Å, with z along the outward normal. The atoms with lines are numbered, and the rest of the species and the slab's nearest atoms follow.", "cell_ang": [[11.067, 0.0, 0.0], [0.0, 11.067, 0.0], [0.0, 0.0, 26.0]], "atoms": ["Ti1 0.00 0.00 0.00", "N2 -0.38 -1.60 0.94", "C3 2.64 1.35 0.78", "O4 -0.48 -0.21 -1.80", "C -0.71 2.71 0.17", "N -0.90 1.43 0.84", "C -1.83 1.51 1.94", "H -0.25 3.45 0.84", "H -0.03 2.60 -0.69", "H -1.65 3.13 -0.21", "H -1.94 0.53 2.40", "H -2.82 1.85 1.61", "H -1.47 2.21 2.71", "C -1.73 -2.08 0.74", "C 0.45 -2.51 1.70", "H -2.31 -1.36 0.14", "H -2.26 -2.21 1.70", "H -1.74 -3.04 0.21", "H 1.46 -2.11 1.79", "H 0.05 -2.67 2.71", "H 0.50 -3.49 1.21", "N 1.85 0.35 0.12", "C 2.62 -0.48 -0.80", "H 3.16 2.01 0.05", "H 2.01 1.97 1.41", "H 3.42 0.90 1.41", "H 1.99 -1.25 -1.24", "H 3.03 0.12 -1.63", "H 3.46 -0.98 -0.30", "Si -0.80 0.19 -3.33", "H -5.82 0.41 -1.56", "H 2.40 2.70 -1.94", "H -3.00 2.28 -1.98", "H -8.49 -3.46 -1.92", "H -3.13 -2.92 -1.92", "O -5.35 -0.41 -1.76", "O -0.21 5.23 -1.90", "H 0.38 5.88 -1.49", "Ge -2.54 1.92 -3.40", "Ge -1.65 -1.63 -4.65", "Ge 2.00 3.02 -3.39", "Ge 1.03 1.11 -4.56", "Ge -8.04 -3.72 -3.37", "Si -5.18 -0.80 -3.37", "Si 0.24 4.75 -3.44", "Ge -7.09 -1.76 -4.50"]}, "run_times": ["the ground state of a slab in VASP, in PBEsol and then r²SCAN, with its answer to a field (111 atoms): 1,062 s on 16 vCPUs (AMD EPYC).", "the ground state of a slab in VASP, in PBEsol and then r²SCAN and then HSE06 (111 atoms): 1,567 s on 16 vCPUs (Intel Xeon).", "a core hole of a slab in VASP, in PBEsol and then r²SCAN, 4 runs (111 atoms): 537 to 778 s each on 16 vCPUs (AMD EPYC, Intel Xeon).", "a core hole of a slab in VASP, in PBEsol and then r²SCAN and then HSE06, 4 runs (111 atoms): 929 to 1,485 s each on 16 vCPUs (AMD EPYC, Intel Xeon)."]}